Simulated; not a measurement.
{"formula": "SrMgCuGa2", "space_group": "Imm2", "property": "plasma frequency and Fermi velocity", "method": {"name": "r²SCAN", "program": "The DFT code and BoltzTraP2 26.3.1", "known_error": "In our tests on 28 metals, its plasma frequencies missed the measured ones by 13% in the median and were mostly too high, most of all in the magnets Fe and FeSn, at 1.7 and 2.6 times the measured."}, "notes": ["BoltzTraP2 interpolated the bands from 322 irreducible k-points. The sums over the Fermi surface are at 300 K, without spin–orbit coupling. The plasma frequency is Drude's, unscreened. All electrons are taken to have one mean free path λ, which isn't calculated. Correlations that make electrons heavier are left out."], "structure": {"cell": {"a": 4.324, "b": 4.382, "c": 11.047}, "sites": [["Sr", "2a", 0, 0, 0], ["Mg", "2b", 0, 0.5, 0.2478], ["Cu", "2a", 0, 0, 0.6161], ["Ga", "2a", 0, 0, 0.3932], ["Ga", "2b", 0, 0.5, 0.7443]], "relaxed_in": "r²SCAN", "starting_structure": "a calculated one from the Alexandria database"}, "values": {"plasma_frequency_eV": 5.1, "rms_fermi_velocity_1e5_m_per_s": 6.78, "resistivity_times_mean_free_path_1e-16_ohm_m2": 13.7, "lowest_plasma_frequency_eV": 4.57, "highest_plasma_frequency_eV": 5.62, "resistivity_times_mean_free_path_along_best_axis_1e-16_ohm_m2": 12.7, "resistivity_times_mean_free_path_along_worst_axis_1e-16_ohm_m2": 14.7}, "ground_state": {"method": "r²SCAN", "program": "dft", "energy_above_hull_meV_per_atom": 78, "magnetic_order": "none"}, "notes_on_the_results": {"notes": ["The plasma frequency is 5.62 eV along c, 5.06 along b and 4.57 along a, with a root mean square of 5.10. On their own k-mesh, these sums have 0.45 states per eV and atom at the Fermi level.", "The resistivity times λ is 12.7 × 10⁻¹⁶ Ω m² along c, 13.7 along b and 14.7 along a, with a harmonic mean of 13.7."]}, "run_times": {"this_property": ["r²SCAN single point with band energies, 3 runs (5 atoms, 480 k-points): from 22 s (bands at 152 k-points) to 34 s (bands at 320 k-points) on 4 vCPUs (AMD EPYC), summing to 78 s.", "BoltzTraP2, band interpolation and Boltzmann transport, 2 runs (5 atoms, 4 bands): 14 s (152 irreducible k-points) and 15 s (322 irreducible k-points) on 4 vCPUs (Intel Xeon).", "Together these used 7.1 vCPU-minutes."]}}